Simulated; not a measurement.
{"formula": "SrCaGe4", "space_group": "Immm", "property": "Bader charges", "method": {"name": "r²SCAN, with Bader's analysis of the density", "program": "our DFT code", "known_error": "In our tests on over 100 crystals, our DFT code's and VASP's mean charges of an element differed by 0.01 e in the median, and by about 0.3 e at most, in perchlorates, where our DFT code's match a calculation with all the electrons."}, "notes": ["A Bader charge is not an oxidation state: in a salt it's usually smaller, and in an alloy it also counts how the atoms share the space.", "Our own script averages the atoms' charges, and gives any maximum of the density on a bond between two like atoms of a non-metal or metalloid to those atoms.", "Electrons between the atoms, as in an electride, count as an atom's unless the density has a maximum there."], "values": {"mean_charges_e": {"Sr": 1.37, "Ca": 1.41, "Ge": -0.7}, "mean_basin_volumes_Å3": {"Sr": 19.8, "Ca": 15.2, "Ge": 28.1}}, "structure": {"cell": {"a": 4.02, "b": 8.298, "c": 8.847}, "sites": [["Sr", "2a", 0, 0, 0], ["Ca", "2c", 0.5, 0.5, 0], ["Ge", "8l", 0, 0.3392, 0.2413]], "relaxed_in": "r²SCAN", "starting_structure": "a calculated one from the Alexandria database"}, "ground_state": {"method": "r²SCAN", "program": "our DFT code", "energy_above_hull_meV_per_atom": 108, "magnetic_order": "none"}, "run_times": {"this_property": ["Our DFT code, r²SCAN single point with Bader charges (6 atoms, 576 k-points): 17 s on 4 vCPUs (AMD EPYC)."]}}